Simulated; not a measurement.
{"formula": "Ba3TiTa2O9", "space_group": "P-1", "property": "magnetic moments under pressure", "method": {"name": "r²SCAN+U (U = 1.4 eV on Ti), from cells of slightly less and more volume with the shape and atoms relaxed, at 0 K", "program": "dft", "known_error": "In our tests of r²SCAN on three strongly magnetic metals, the net moment's fall with pressure was within 12% of the measured one in two of them, but three times too small in YFe₂, and in 29 crystals whose d ln m/d ln V was 1 or more, another meta-GGA found no magnetic order in half, and typically differed by a factor of two in the rest."}, "notes": ["The values leave out spin–orbit coupling.", "The remaining notes are on the crystal's structure and ground state.", "r²SCAN+U can choose the wrong magnetic order, or give one to a crystal that really has none.", "A U can give moments to a compound with one d electron that really has none, as it does the metal SrVO₃, and VO₂, whose ions really pair.", "With a U, an order of the d orbitals can distort a crystal far more than it really does."], "caution": "Some of these results are doubtful; see the notes after them.", "values": {"log_moment_slope_with_log_volume": null, "hydrostatic_bulk_modulus_GPa": null}, "structure": {"cell": {"a": 5.787, "b": 5.792, "c": 7.114, "alpha": 90.23, "beta": 90.3, "gamma": 119.65}, "sites": [["Ba", "1a", 0, 0, 0], ["Ba", "2i", 0.3349, 0.671, 0.3369], ["Ti", "1b", 0, 0, 0.5], ["Ta", "2i", 0.3327, 0.6654, 0.8265], ["O", "1c", 0, 0.5, 0], ["O", "1d", 0.5, 0, 0], ["O", "1e", 0.5, 0.5, 0], ["O", "2i", 0.1701, 0.3418, 0.6755], ["O", "2i", 0.17, 0.8271, 0.6744], ["O", "2i", 0.3465, 0.174, 0.3243]], "relaxed_in": "r²SCAN+U (U = 1.4 eV on Ti)", "starting_structure": "a calculated one from the Open Quantum Materials Database"}, "ground_state": {"method": "r²SCAN+U", "program": "dft", "energy_above_hull_meV_per_atom": 3, "magnetic_order": "antiferromagnetic"}, "notes_on_the_results": {"notes": ["Under pressure the cell's shape doesn't follow smoothly, so the numbers that follow may be far off, and don't count as results. With 2% less and more volume (steps of 0.02 in ln V), and the shape and atoms relaxed, in the same magnetic order, the pressure changes by +2.68 and −2.71 GPa, which is a bulk modulus of 135 GPa. Each 1% of volume changes a by 0.37%, b by 0.30% and c by 0.35%, and the angles too. The integral of the spin density's size, which is 0.12 μB per atom, changes by −4.95% when squeezed and by +2.50% when stretched. Those make no single slope, as where the spin state changes. The squeezed side alone gives a d ln m/d ln V of 2.47 and the stretched side 1.25, and neither counts as a result.", "Its elastic constants didn't settle whether the structure is mechanically stable, and these results are for it with its symmetry kept.", "The remaining notes are on the crystal's structure and ground state.", "The crystal's structure is within 0.1 Å of space group P-3m1.", "The crystal's relaxation began in space group P-3m1 with 15 atoms in the primitive cell, and didn't keep that symmetry.", "Against the structure on which the magnetic orders were first compared, the lowest one's relaxation strains the crystal by up to 1.0% and shifts atoms by up to 0.06 Å.", "The crystal comes out as a metal with its U, which suits insulators: a U favours moments, and an order of charges or orbitals that would open a gap can be missed."]}, "run_times": {"this_property": ["r²SCAN+U relaxation in a fixed cell, 11 runs (30 atoms, 252 k-points, spin-polarised): from 3.0 min (3 steps) to 13 min (5 steps) on 16 vCPUs (AMD EPYC), summing to 76 min."]}}